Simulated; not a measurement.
{"formula": "CaMg14MnO16", "space_group": "Pmmm", "property": "electric field gradients and quadrupole couplings", "method": {"name": "r²SCAN+U (U = 1.7 eV on Mn)", "program": "dft", "known_error": "In our tests on 74 crystals, none a known magnet or with a U, 83 quadrupole couplings lay typically 10% from the measured ones, but small ones can be far off, and in four salts with nearly degenerate d orbitals Fe's Mössbauer splittings were mostly 1.6 to 3 times too large."}, "notes": ["The gradients are for atoms at rest. Vzz is the tensor's principal value of largest size. A coupling is the size of eQVzz/h, for the isotope's tabulated quadrupole moment Q (Stone, IAEA, INDC(NDS)-0833, 2021). A site's number counts its element's sites in the structure's order.", "The gradients are those of the magnetic state, whose order, uneven filling of the orbitals or slight distortion can give a site a gradient or an asymmetry that the structure's symmetry forbids. Where it makes a site's atoms differ, the largest is given. An NQR line leaves out the hyperfine field of that order, which would split it.", "The remaining notes are on the crystal's structure and ground state.", "In our tests on oxides of divalent Mn or Ni, the gap in r²SCAN with a U was mostly too narrow, by up to 1.8 eV.", "r²SCAN+U can choose the wrong magnetic order, or give one to a crystal that really has none."], "caution": "Some of these results are doubtful; see the notes after them.", "structure": {"cell": {"a": 4.288, "b": 8.53, "c": 8.538}, "sites": [["Ca", "1a", 0, 0, 0], ["Mg", "1e", 0, 0.5, 0], ["Mg", "1g", 0, 0.5, 0.5], ["Mg", "2o", 0.5, 0.2559, 0], ["Mg", "2p", 0.5, 0.2528, 0.5], ["Mg", "2s", 0.5, 0, 0.2541], ["Mg", "2t", 0.5, 0.5, 0.2506], ["Mg", "4u", 0, 0.2547, 0.2525], ["Mn", "1c", 0, 0, 0.5], ["O", "1b", 0.5, 0, 0], ["O", "1d", 0.5, 0, 0.5], ["O", "1f", 0.5, 0.5, 0], ["O", "1h", 0.5, 0.5, 0.5], ["O", "2m", 0, 0.2641, 0], ["O", "2n", 0, 0.2604, 0.5], ["O", "2q", 0, 0, 0.2575], ["O", "2r", 0, 0.5, 0.2512], ["O", "4v", 0.5, 0.2498, 0.2504]], "relaxed_in": "r²SCAN+U (U = 1.7 eV on Mn)", "starting_structure": "a calculated one from the Materials Project"}, "values": {"sites": {"Ca": {"Vzz_1e21_V_per_m2": -3.4, "asymmetry": 0.61, "isotope": "43Ca", "quadrupole_coupling_size_MHz": 3.35, "highest_NQR_line_MHz": 0.69}, "Mg1": {"Vzz_1e21_V_per_m2": -1.93, "asymmetry": 0.01, "isotope": "25Mg", "quadrupole_coupling_size_MHz": 9.3, "highest_NQR_line_MHz": 2.79}, "Mg2": {"Vzz_1e21_V_per_m2": -1.14, "asymmetry": 0.3, "isotope": "25Mg", "quadrupole_coupling_size_MHz": 5.49, "highest_NQR_line_MHz": 1.62}, "Mg3": {"Vzz_1e21_V_per_m2": -0.157, "asymmetry": 0.4, "isotope": "25Mg", "quadrupole_coupling_size_MHz": 0.758, "highest_NQR_line_MHz": 0.221}, "Mg4": {"Vzz_1e21_V_per_m2": 0.138, "asymmetry": 0.03, "isotope": "25Mg", "quadrupole_coupling_size_MHz": 0.663, "highest_NQR_line_MHz": 0.199}, "Mg5": {"Vzz_1e21_V_per_m2": 0.176, "asymmetry": 0.37, "isotope": "25Mg", "quadrupole_coupling_size_MHz": 0.845, "highest_NQR_line_MHz": 0.247}, "Mg6": {"Vzz_1e21_V_per_m2": -0.086, "asymmetry": 0.96, "isotope": "25Mg", "quadrupole_coupling_size_MHz": 0.416, "highest_NQR_line_MHz": 0.111}, "Mg7": {"Vzz_1e21_V_per_m2": -0.157, "asymmetry": 0.89, "isotope": "25Mg", "quadrupole_coupling_size_MHz": 0.755, "highest_NQR_line_MHz": 0.203}, "Mn": {"Vzz_1e21_V_per_m2": -4.52, "asymmetry": 0.8, "Vzz_axis": "along c (towards a neighbouring O)", "isotope": "55Mn", "quadrupole_coupling_size_MHz": 36.1, "highest_NQR_line_MHz": 9.86}, "O1": {"Vzz_1e21_V_per_m2": -6.04, "asymmetry": 0.05, "isotope": "17O", "quadrupole_coupling_size_MHz": 3.74, "highest_NQR_line_MHz": 1.12}, "O2": {"Vzz_1e21_V_per_m2": -0.75, "asymmetry": 0.39, "isotope": "17O", "quadrupole_coupling_size_MHz": 0.467, "highest_NQR_line_MHz": 0.136}, "O3": {"Vzz_1e21_V_per_m2": 0.76, "asymmetry": 0.22, "isotope": "17O", "quadrupole_coupling_size_MHz": 0.47, "highest_NQR_line_MHz": 0.14}, "O4": {"Vzz_1e21_V_per_m2": 0.44, "asymmetry": 0.61, "isotope": "17O", "quadrupole_coupling_size_MHz": 0.272, "highest_NQR_line_MHz": 0.077}, "O5": {"Vzz_1e21_V_per_m2": -2.71, "asymmetry": 0.09, "isotope": "17O", "quadrupole_coupling_size_MHz": 1.68, "highest_NQR_line_MHz": 0.503}, "O6": {"Vzz_1e21_V_per_m2": 0.29, "asymmetry": 0.61, "isotope": "17O", "quadrupole_coupling_size_MHz": 0.178, "highest_NQR_line_MHz": 0.05}, "O7": {"Vzz_1e21_V_per_m2": -2.18, "asymmetry": 0.28, "isotope": "17O", "quadrupole_coupling_size_MHz": 1.35, "highest_NQR_line_MHz": 0.399}, "O8": {"Vzz_1e21_V_per_m2": 0.68, "asymmetry": 0.43, "isotope": "17O", "quadrupole_coupling_size_MHz": 0.422, "highest_NQR_line_MHz": 0.122}, "O9": {"Vzz_1e21_V_per_m2": 0.077, "asymmetry": 0.33, "isotope": "17O", "quadrupole_coupling_size_MHz": 0.048, "highest_NQR_line_MHz": 0.014}}}, "ground_state": {"method": "r²SCAN+U", "program": "dft", "energy_above_hull_meV_per_atom": 47, "magnetic_order": "antiferromagnetic"}, "notes_on_the_results": {"notes": ["By Löwdin's projections, Mn's d orbitals hold 5.32 electrons, and dxy + dx²−y² − (dxz + dyz)/2 − dz² is −0.02, with z along the axis of Vzz. These counts move charge from anions to cations, so they compare only between sites with like neighbours, and to about 0.03 electron. A positive imbalance makes Vzz more positive, but uneven p orbitals, which aren't counted, often outweigh it.", "Where the asymmetry is near 1, Vzz's sign and axis say little."]}, "run_times": {"this_property": ["r²SCAN+U single point with electric field gradients (64 atoms, 72 k-points, spin-polarised): 50 s on 16 vCPUs (AMD EPYC).", "r²SCAN+U single point (64 atoms, 72 k-points, spin-polarised): 77 s on 16 vCPUs (AMD EPYC).", "Together these used 34 vCPU-minutes."]}}